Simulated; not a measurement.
{"formula": "Rb2AgCrCl6", "space_group": "Fm-3m", "property": "electric field gradients and quadrupole couplings", "method": {"name": "r²SCAN+U+rVV10 (U = 1 eV on Cr)", "program": "dft", "known_error": "In our tests on 74 crystals, none a known magnet or with a U, 83 quadrupole couplings lay typically 10% from the measured ones, but small ones can be far off, and in four salts with nearly degenerate d orbitals Fe's Mössbauer splittings were mostly 1.6 to 3 times too large."}, "notes": ["The gradients are for atoms at rest. Vzz is the tensor's principal value of largest size. A coupling is the size of eQVzz/h, for the isotope's tabulated quadrupole moment Q (Stone, IAEA, INDC(NDS)-0833, 2021).", "The gradients are those of the magnetic state, whose order, uneven filling of the orbitals or slight distortion can give a site a gradient or an asymmetry that the structure's symmetry forbids. Where it makes a site's atoms differ, the largest is given. An NQR line leaves out the hyperfine field of that order, which would split it.", "The remaining notes are on the crystal's structure and ground state.", "In our tests on five chlorides and bromides, the gap in r²SCAN with a U was up to 1.5 eV too narrow.", "r²SCAN+U+rVV10 can choose the wrong magnetic order, or give one to a crystal that really has none."], "values": {"sites": {"Rb": {"Vzz_1e21_V_per_m2": 0.0}, "Ag": {"Vzz_1e21_V_per_m2": 0.017, "asymmetry": 0.0}, "Cr": {"Vzz_1e21_V_per_m2": 0.0}, "Cl": {"Vzz_1e21_V_per_m2": 14.4, "asymmetry": 0.0, "Vzz_axis": "along ⟨100⟩ (towards a neighbouring Cr)", "isotope": "35Cl", "quadrupole_coupling_size_MHz": 28.4, "highest_NQR_line_MHz": 14.2}}}, "structure": {"cell": {"a": 10.02}, "sites": [["Rb", "8c", 0.25, 0.25, 0.25], ["Ag", "4a", 0, 0, 0], ["Cr", "4b", 0.5, 0.5, 0.5], ["Cl", "24e", 0.2643, 0, 0]], "relaxed_in": "r²SCAN+U+rVV10 (U = 1 eV on Cr)", "starting_structure": "a calculated one from the Alexandria database"}, "ground_state": {"method": "r²SCAN+U+rVV10", "program": "dft", "energy_above_hull_meV_per_atom": 0, "magnetic_order": "antiferromagnetic"}, "notes_on_the_results": {"notes": ["Among the atoms of Cl, Vzz lies along 3 different directions.", "By Löwdin's projections, Cl's p orbital along the axis of Vzz holds 1.71 electrons, and the two across it 1.94 each on average. These counts move charge from anions to cations, so they compare only between sites with like neighbours, and to about 0.03 electron. In our tests such counts followed large changes of a gradient, but not always those of about 10%."]}, "run_times": {"this_property": ["r²SCAN+U+rVV10 single point with electric field gradients (20 atoms, 108 k-points, spin-polarised): 27 s on 16 vCPUs (Intel Xeon).", "r²SCAN+U+rVV10 single point (20 atoms, 108 k-points, spin-polarised): 37 s on 16 vCPUs (Intel Xeon).", "Together these used 17 vCPU-minutes."]}}